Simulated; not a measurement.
{"material": "amorphous In₀.₆Y₀.₄O₁.₅ on GaN", "family": "amorphous insulators on GaN and silicon carbide", "design": {"channel": "GaN", "host": "In", "guest": "Y", "share": 0.4, "nitrogen": 0}, "what": "one periodic stack of amorphous In₀.₆Y₀.₄O₁.₅ and GaN(0001), with two interfaces", "formula": "Ga120In28Y18H18N120O78", "method": "Quenched from the melt with the learned potential PET-MAD, and partly relaxed in r²SCAN with the channel's inner planes held. The barriers use this stack's line-up, HSE06 edges for the channel, and dielectric-dependent PBE0 edges for the vibrating glass. The channel is two mirrored halves, whose backs are capped with hydrogen and face each other across a gap.", "check_against_measurements": {"summary": "Barriers for holes were compared with 18 photoemission values from three groups, mostly of simple oxides on GaN. A change of insulator within one group's values was 0.63 eV off, against 1.03 eV for predicting no change, but among the metal oxides alone it was hardly better than predicting no change. Barriers for electrons failed the same check (1.6 eV off, no better than no change), and oxynitrides, the interface's own dipole and the other properties are unchecked.", "properties": {"barrier for holes": {"bar": "missed, with an error in a change of 0.63 eV, where 0.5 was allowed and predicting no change gives 1.03", "least_change_taken_as_resolved": "0.65 eV"}}, "failed": {"barrier for electrons": "an error in a change of 1.63 eV, against a bar of 0.50 and 1.60 for predicting no change"}}, "known_limit": "Against 12 measured cases on GaN and SiC, ten of this method's conduction edges were within about 0.8 eV, as often high as low. MgO's was about 3 eV too low, and that of an oxide of Al and Ti 1.5 eV too high. So a change in the barrier for electrons between insulators was no better than predicting none.", "caveats": ["By our own rule, a cell is partly crystallised if its cations' strongest Bragg peak is over half a perfect crystal's. Glassy ones have 0.15 to 0.4 of it, and some lie between.", "The hybrid's gaps of these glasses can miss those of real films by about 2 eV either way. Silica's is 9.9 eV against a measured 8.9 (Afanas'ev and Stesmans, 2000), and MgO's barriers on GaN are 2.3 eV for holes and 0.1 for electrons, against a measured 1.2 and 2.8 (Supardan and colleagues, 2019)."], "quench_ps": 13.8, "partly_crystallised": false, "strongest_bragg_peak_of_the_cations": 0.197, "barriers_ev": {"electrons": -0.565, "holes": 1.163}, "r2scan_gap_at_one_k_point_ev": 1.909, "largest_force_left_ev_angstrom": 0.273, "structure_from_learned_potential": {"lattice_angstrom": [[9.567, 5.524, 0.0], [-9.567, 5.524, 0.0], [0.0, 0.0, 47.708]], "sites_fractional": [["Ga", 0.0026, 0.502, 0.5887], ["Ga", 0.1709, 0.8425, 0.5881], ["Ga", 0.0036, 0.0034, 0.5884], ["Ga", 0.1659, 0.3323, 0.5887], ["Ga", 0.3246, 0.6633, 0.587], ["Ga", 0.3406, 0.1751, 0.5905], ["Ga", 0.5008, 0.5165, 0.5863], ["Ga", 0.681, 0.8397, 0.5861], ["Ga", 0.5027, 0.0001, 0.5878], ["Ga", 0.667, 0.3381, 0.5902], ["Ga", 0.839, 0.6681, 0.5885], ["Ga", 0.8331, 0.1715, 0.5891], ["N", 0.1637, 0.6721, 0.5743], ["N", 0.3396, 0.0085, 0.5752], ["N", 0.1721, 0.1681, 0.5756], ["N", 0.3273, 0.4994, 0.5735], ["N", 0.503, 0.8307, 0.5755], ["N", 0.5029, 0.3437, 0.5763], ["N", 0.6756, 0.6718, 0.5734], ["N", 0.8416, 0.0105, 0.5741], ["N", 0.6664, 0.1714, 0.5753], ["N", 0.834, 0.499, 0.5753], ["N", 0.0019, 0.8378, 0.5745], ["N", 0.0013, 0.3357, 0.5748], ["Ga", 0.1657, 0.6672, 0.5337], ["Ga", 0.3341, 0.0015, 0.5342], ["Ga", 0.1678, 0.1668, 0.5343], ["Ga", 0.3318, 0.4994, 0.5332], ["Ga", 0.5002, 0.8327, 0.534], ["Ga", 0.5004, 0.3341, 0.5346], ["Ga", 0.6684, 0.6672, 0.5331], ["Ga", 0.8352, 0.0022, 0.5335], ["Ga", 0.6671, 0.1678, 0.5342], ["Ga", 0.8333, 0.4995, 0.5343], ["Ga", 0.0001, 0.8339, 0.5339], ["Ga", 0.0002, 0.3336, 0.5341], ["N", 0.0, 0.5, 0.5203], ["N", 0.1667, 0.8333, 0.5203], ["N", 0.0, 0.0, 0.5203], ["N", 0.1667, 0.3333, 0.5203], ["N", 0.3333, 0.6667, 0.5203], ["N", 0.3333, 0.1667, 0.5203], ["N", 0.5, 0.5, 0.5203], ["N", 0.6667, 0.8333, 0.5203], ["N", 0.5, 0.0, 0.5203], ["N", 0.6667, 0.3333, 0.5203], ["N", 0.8333, 0.6667, 0.5203], ["N", 0.8333, 0.1667, 0.5203], ["Ga", 0.0, 0.5, 0.4792], ["Ga", 0.1667, 0.8333, 0.4792], ["Ga", 0.0, 0.0, 0.4792], ["Ga", 0.1667, 0.3333, 0.4792], ["Ga", 0.3333, 0.6667, 0.4792], ["Ga", 0.3333, 0.1667, 0.4792], ["Ga", 0.5, 0.5, 0.4792], ["Ga", 0.6667, 0.8333, 0.4792], ["Ga", 0.5, 0.0, 0.4792], ["Ga", 0.6667, 0.3333, 0.4792], ["Ga", 0.8333, 0.6667, 0.4792], ["Ga", 0.8333, 0.1667, 0.4792], ["N", 0.1667, 0.6667, 0.4658], ["N", 0.3333, 1.0, 0.4658], ["N", 0.1667, 0.1667, 0.4658], ["N", 0.3333, 0.5, 0.4658], ["N", 0.5, 0.8333, 0.4658], ["N", 0.5, 0.3333, 0.4658], ["N", 0.6667, 0.6667, 0.4658], ["N", 0.8333, 1.0, 0.4658], ["N", 0.6667, 0.1667, 0.4658], ["N", 0.8333, 0.5, 0.4658], ["N", 0.0, 0.8333, 0.4658], ["N", 1.0, 0.3333, 0.4658], ["Ga", 0.1667, 0.6667, 0.4248], ["Ga", 0.3333, 1.0, 0.4248], ["Ga", 0.1667, 0.1667, 0.4248], ["Ga", 0.3333, 0.5, 0.4248], ["Ga", 0.5, 0.8333, 0.4248], ["Ga", 0.5, 0.3333, 0.4248], ["Ga", 0.6667, 0.6667, 0.4248], ["Ga", 0.8333, 1.0, 0.4248], ["Ga", 0.6667, 0.1667, 0.4248], ["Ga", 0.8333, 0.5, 0.4248], ["Ga", 0.0, 0.8333, 0.4248], ["Ga", 1.0, 0.3333, 0.4248], ["N", 0.0, 0.5, 0.4114], ["N", 0.1667, 0.8333, 0.4114], ["N", 0.0, 0.0, 0.4114], ["N", 0.1667, 0.3333, 0.4114], ["N", 0.3333, 0.6667, 0.4114], ["N", 0.3333, 0.1667, 0.4114], ["N", 0.5, 0.5, 0.4114], ["N", 0.6667, 0.8333, 0.4114], ["N", 0.5, 0.0, 0.4114], ["N", 0.6667, 0.3333, 0.4114], ["N", 0.8333, 0.6667, 0.4114], ["N", 0.8333, 0.1667, 0.4114], ["Ga", 0.0, 0.5, 0.3704], ["Ga", 0.1667, 0.8333, 0.3704], ["Ga", 0.0, 0.0, 0.3704], ["Ga", 0.1667, 0.3333, 0.3704], ["Ga", 0.3333, 0.6667, 0.3704], ["Ga", 0.3333, 0.1667, 0.3704], ["Ga", 0.5, 0.5, 0.3704], ["Ga", 0.6667, 0.8333, 0.3704], ["Ga", 0.5, 0.0, 0.3704], ["Ga", 0.6667, 0.3333, 0.3704], ["Ga", 0.8333, 0.6667, 0.3704], ["Ga", 0.8333, 0.1667, 0.3704], ["N", 0.1667, 0.6667, 0.3569], ["N", 0.3333, 1.0, 0.3569], ["N", 0.1667, 0.1667, 0.3569], ["N", 0.3333, 0.5, 0.3569], ["N", 0.5, 0.8333, 0.3569], ["N", 0.5, 0.3333, 0.3569], ["N", 0.6667, 0.6667, 0.3569], ["N", 0.8333, 1.0, 0.3569], ["N", 0.6667, 0.1667, 0.3569], ["N", 0.8333, 0.5, 0.3569], ["N", 0.0, 0.8333, 0.3569], ["N", 1.0, 0.3333, 0.3569], ["H", 0.3333, 1.0, 0.3356], ["H", 0.1667, 0.1667, 0.3356], ["H", 0.3333, 0.5, 0.3356], ["H", 0.5, 0.8333, 0.3356], ["H", 0.6667, 0.6667, 0.3356], ["H", 0.6667, 0.1667, 0.3356], ["H", 0.8333, 0.5, 0.3356], ["H", 0.0, 0.8333, 0.3356], ["H", 1.0, 0.3333, 0.3356], ["Ga", 0.9977, 0.4961, 0.9979], ["Ga", 0.165, 0.8279, 0.9995], ["Ga", 0.0008, 0.9987, 0.9996], ["Ga", 0.1705, 0.3364, 0.9994], ["Ga", 0.332, 0.6646, 0.0002], ["Ga", 0.3314, 0.1656, 0.0011], ["Ga", 0.4999, 0.5015, 0.0015], ["Ga", 0.6726, 0.8349, 0.9994], ["Ga", 0.5021, 0.0008, 0.0075], ["Ga", 0.6671, 0.3343, 0.9992], ["Ga", 0.8332, 0.6661, 0.9983], ["Ga", 0.8393, 0.1664, 0.9987], ["N", 0.1648, 0.6631, 0.0129], ["N", 0.3318, 0.9962, 0.0138], ["N", 0.1656, 0.165, 0.0138], ["N", 0.3352, 0.5029, 0.0144], ["N", 0.5027, 0.8332, 0.0135], ["N", 0.4997, 0.3325, 0.0136], ["N", 0.669, 0.6676, 0.0136], ["N", 0.8356, 0.0002, 0.0135], ["N", 0.6706, 0.1679, 0.0131], ["N", 0.8325, 0.4997, 0.0129], ["N", 0.0016, 0.8323, 0.013], ["N", 0.0011, 0.3339, 0.0133], ["Ga", 0.1658, 0.6656, 0.0539], ["Ga", 0.3311, 0.9992, 0.0552], ["Ga", 0.1658, 0.1666, 0.0543], ["Ga", 0.333, 0.4997, 0.0546], ["Ga", 0.5006, 0.8312, 0.055], ["Ga", 0.5004, 0.3336, 0.0543], ["Ga", 0.6678, 0.6669, 0.0542], ["Ga", 0.8339, 0.0003, 0.0541], ["Ga", 0.6698, 0.1693, 0.0548], ["Ga", 0.834, 0.5007, 0.0536], ["Ga", 0.9997, 0.8331, 0.0539], ["Ga", 0.0006, 0.334, 0.0537], ["N", 0.0, 0.5, 0.0679], ["N", 0.1667, 0.8333, 0.0679], ["N", 0.0, 0.0, 0.0679], ["N", 0.1667, 0.3333, 0.0679], ["N", 0.3333, 0.6667, 0.0679], ["N", 0.3333, 0.1667, 0.0679], ["N", 0.5, 0.5, 0.0679], ["N", 0.6667, 0.8333, 0.0679], ["N", 0.5, 0.0, 0.0679], ["N", 0.6667, 0.3333, 0.0679], ["N", 0.8333, 0.6667, 0.0679], ["N", 0.8333, 0.1667, 0.0679], ["Ga", 0.0, 0.5, 0.1089], ["Ga", 0.1667, 0.8333, 0.1089], ["Ga", 0.0, 0.0, 0.1089], ["Ga", 0.1667, 0.3333, 0.1089], ["Ga", 0.3333, 0.6667, 0.1089], ["Ga", 0.3333, 0.1667, 0.1089], ["Ga", 0.5, 0.5, 0.1089], ["Ga", 0.6667, 0.8333, 0.1089], ["Ga", 0.5, 0.0, 0.1089], ["Ga", 0.6667, 0.3333, 0.1089], ["Ga", 0.8333, 0.6667, 0.1089], ["Ga", 0.8333, 0.1667, 0.1089], ["N", 0.1667, 0.6667, 0.1223], ["N", 0.3333, 1.0, 0.1223], ["N", 0.1667, 0.1667, 0.1223], ["N", 0.3333, 0.5, 0.1223], ["N", 0.5, 0.8333, 0.1223], ["N", 0.5, 0.3333, 0.1223], ["N", 0.6667, 0.6667, 0.1223], ["N", 0.8333, 1.0, 0.1223], ["N", 0.6667, 0.1667, 0.1223], ["N", 0.8333, 0.5, 0.1223], ["N", 0.0, 0.8333, 0.1223], ["N", 1.0, 0.3333, 0.1223], ["Ga", 0.1667, 0.6667, 0.1633], ["Ga", 0.3333, 1.0, 0.1633], ["Ga", 0.1667, 0.1667, 0.1633], ["Ga", 0.3333, 0.5, 0.1633], ["Ga", 0.5, 0.8333, 0.1633], ["Ga", 0.5, 0.3333, 0.1633], ["Ga", 0.6667, 0.6667, 0.1633], ["Ga", 0.8333, 1.0, 0.1633], ["Ga", 0.6667, 0.1667, 0.1633], ["Ga", 0.8333, 0.5, 0.1633], ["Ga", 0.0, 0.8333, 0.1633], ["Ga", 1.0, 0.3333, 0.1633], ["N", 0.0, 0.5, 0.1767], ["N", 0.1667, 0.8333, 0.1767], ["N", 0.0, 0.0, 0.1767], ["N", 0.1667, 0.3333, 0.1767], ["N", 0.3333, 0.6667, 0.1767], ["N", 0.3333, 0.1667, 0.1767], ["N", 0.5, 0.5, 0.1767], ["N", 0.6667, 0.8333, 0.1767], ["N", 0.5, 0.0, 0.1767], ["N", 0.6667, 0.3333, 0.1767], ["N", 0.8333, 0.6667, 0.1767], ["N", 0.8333, 0.1667, 0.1767], ["Ga", 0.0, 0.5, 0.2178], ["Ga", 0.1667, 0.8333, 0.2178], ["Ga", 0.0, 0.0, 0.2178], ["Ga", 0.1667, 0.3333, 0.2178], ["Ga", 0.3333, 0.6667, 0.2178], ["Ga", 0.3333, 0.1667, 0.2178], ["Ga", 0.5, 0.5, 0.2178], ["Ga", 0.6667, 0.8333, 0.2178], ["Ga", 0.5, 0.0, 0.2178], ["Ga", 0.6667, 0.3333, 0.2178], ["Ga", 0.8333, 0.6667, 0.2178], ["Ga", 0.8333, 0.1667, 0.2178], ["N", 0.1667, 0.6667, 0.2312], ["N", 0.3333, 1.0, 0.2312], ["N", 0.1667, 0.1667, 0.2312], ["N", 0.3333, 0.5, 0.2312], ["N", 0.5, 0.8333, 0.2312], ["N", 0.5, 0.3333, 0.2312], ["N", 0.6667, 0.6667, 0.2312], ["N", 0.8333, 1.0, 0.2312], ["N", 0.6667, 0.1667, 0.2312], ["N", 0.8333, 0.5, 0.2312], ["N", 0.0, 0.8333, 0.2312], ["N", 1.0, 0.3333, 0.2312], ["H", 0.3333, 1.0, 0.2526], ["H", 0.1667, 0.1667, 0.2526], ["H", 0.3333, 0.5, 0.2526], ["H", 0.5, 0.8333, 0.2526], ["H", 0.6667, 0.6667, 0.2526], ["H", 0.6667, 0.1667, 0.2526], ["H", 0.8333, 0.5, 0.2526], ["H", 0.0, 0.8333, 0.2526], ["H", 1.0, 0.3333, 0.2526], ["In", 0.605, 0.394, 0.8139], ["O", 0.8292, 0.1798, 0.6276], ["O", 0.43, 0.451, 0.8056], ["O", 0.575, 0.8082, 0.7995], ["O", 0.0227, 0.4983, 0.7764], ["Y", 0.8416, 0.2065, 0.8398], ["O", 0.4966, 0.3296, 0.9017], ["Y", 0.2437, 0.4314, 0.8282], ["O", 0.8632, 0.0163, 0.6871], ["O", 0.0631, 0.2241, 0.845], ["Y", 0.5196, 0.6526, 0.7083], ["In", 0.3233, 0.0434, 0.8255], ["O", 0.3646, 0.4679, 0.6792], ["O", 0.9937, 0.3052, 0.9073], ["Y", 0.0385, 0.065, 0.8759], ["O", 0.6787, 0.8321, 0.9612], ["In", 0.9508, 0.2905, 0.7701], ["O", 0.5094, 0.9821, 0.6261], ["O", 0.8533, 0.1308, 0.7987], ["O", 0.989, 0.3206, 0.6742], ["O", 0.01, 0.6885, 0.8491], ["O", 0.2794, 0.644, 0.8233], ["O", 0.8578, 0.6654, 0.6267], ["O", 0.6418, 0.665, 0.9099], ["O", 0.2853, 0.154, 0.7378], ["O", 0.9165, 0.9404, 0.8356], ["O", 0.6551, 0.3372, 0.6305], ["In", 0.1893, 0.0239, 0.6522], ["In", 0.176, 0.0035, 0.9375], ["In", 0.0335, 0.195, 0.9394], ["Y", 0.0463, 0.6864, 0.6531], ["O", 0.6557, 0.0024, 0.8518], ["O", 0.4343, 0.0056, 0.7394], ["In", 0.0858, 0.6179, 0.8121], ["Y", 0.8633, 0.7369, 0.8263], ["O", 0.8497, 0.1696, 0.9606], ["In", 0.0109, 0.9808, 0.7084], ["O", 0.845, 0.6796, 0.9599], ["O", 0.2103, 0.0857, 0.7958], ["Y", 0.5724, 0.2294, 0.7343], ["O", 0.1616, 0.6646, 0.9054], ["In", 0.0296, 0.0973, 0.8074], ["O", 0.0, 0.8439, 0.6763], ["In", 0.9832, 0.6458, 0.9348], ["O", 0.1924, 0.0138, 0.8606], ["In", 0.8537, 0.4891, 0.8642], ["O", 0.1607, 0.1511, 0.9132], ["O", 0.8836, 0.5187, 0.6815], ["Y", 0.5143, 0.1274, 0.6551], ["In", 0.3226, 0.8086, 0.9333], ["O", 0.8501, 0.4885, 0.9061], ["In", 0.165, 0.8281, 0.8787], ["O", 0.8223, 0.4985, 0.7374], ["In", 0.4633, 0.8447, 0.8299], ["Y", 0.5656, 0.9542, 0.7677], ["O", 0.6994, 0.669, 0.7341], ["In", 0.8303, 0.8262, 0.9334], ["O", 0.4898, 0.7998, 0.6833], ["O", 0.0078, 0.5008, 0.6278], ["O", 0.0134, 0.3241, 0.7293], ["O", 0.0018, 0.9971, 0.9605], ["In", 0.8772, 0.6866, 0.7591], ["Y", 0.5128, 0.4337, 0.6501], ["O", 0.1594, 0.3161, 0.627], ["O", 0.002, 0.9028, 0.7471], ["Y", 0.1972, 0.4864, 0.6556], ["In", 0.8347, 0.3494, 0.6522], ["O", 0.0297, 0.7616, 0.7932], ["In", 0.5339, 0.5101, 0.8807], ["O", 0.7149, 0.8626, 0.6245], ["O", 0.1548, 0.1504, 0.6824], ["O", 0.7681, 0.3554, 0.8299], ["O", 0.6907, 0.5483, 0.8512], ["O", 0.3921, 0.943, 0.7969], ["In", 0.3301, 0.2913, 0.7729], ["O", 0.0276, 0.447, 0.8509], ["O", 0.9761, 0.4882, 0.9599], ["Y", 0.5454, 0.631, 0.7742], ["O", 0.5018, 0.5031, 0.9629], ["In", 0.8284, 0.8072, 0.6499], ["O", 0.4833, 0.8055, 0.9117], ["O", 0.1763, 0.864, 0.6262], ["O", 0.3336, 0.4873, 0.8721], ["O", 0.3401, 0.1503, 0.9631], ["Y", 0.5084, 0.7925, 0.6399], ["In", 0.7326, 0.5414, 0.703], ["Y", 0.8104, 0.3054, 0.9324], ["O", 0.3656, 0.1931, 0.6308], ["O", 0.6869, 0.2008, 0.6853], ["O", 0.1434, 0.2949, 0.7874], ["O", 0.4993, 0.571, 0.6228], ["In", 0.5088, 0.6696, 0.9403], ["O", 0.1593, 0.7535, 0.7357], ["In", 0.6608, 0.9667, 0.8946], ["O", 0.3184, 0.9724, 0.9122], ["Y", 0.0318, 0.5354, 0.7223], ["O", 0.1703, 0.824, 0.9602], ["O", 0.2994, 0.6573, 0.6253], ["Y", 0.2209, 0.9406, 0.7614], ["Y", 0.3399, 0.8394, 0.7063], ["O", 0.3505, 0.6833, 0.9619], ["O", 0.1744, 0.6381, 0.6843], ["O", 0.0132, 0.8282, 0.9108], ["In", 0.9825, 0.1564, 0.65], ["O", 0.5329, 0.3439, 0.6956], ["O", 0.4741, 0.2324, 0.8418], ["In", 0.8386, 0.1757, 0.7066], ["O", 0.8501, 0.9846, 0.9054], ["O", 0.6641, 0.6394, 0.6738], ["In", 0.4877, 0.3317, 0.944], ["O", 0.6569, 0.1522, 0.9016], ["Y", 0.4693, 0.1348, 0.8825], ["In", 0.3201, 0.3049, 0.7079], ["O", 0.3285, 0.9932, 0.6789], ["O", 0.0072, 0.0027, 0.6285], ["O", 0.1923, 0.3442, 0.9624], ["O", 0.7295, 0.1565, 0.7459], ["O", 0.4937, 0.7678, 0.743], ["O", 0.3649, 0.9177, 0.8569], ["O", 0.7252, 0.6119, 0.7922], ["In", 0.1475, 0.4795, 0.8883], ["O", 0.5289, 0.2899, 0.7751], ["O", 0.6534, 0.3174, 0.9609], ["O", 0.4016, 0.46, 0.741]]}, "structure_after_r2scan": {"lattice_angstrom": [[9.567, 5.524, 0.0], [-9.567, 5.524, 0.0], [0.0, 0.0, 47.708]], "sites_fractional": [["Ga", 0.001, 0.5006, 0.5883], ["Ga", 0.1694, 0.8407, 0.5874], ["Ga", 0.0014, 0.0016, 0.5884], ["Ga", 0.1646, 0.3308, 0.5883], ["Ga", 0.3237, 0.6618, 0.5862], ["Ga", 0.3385, 0.1728, 0.59], ["Ga", 0.4994, 0.5143, 0.586], ["Ga", 0.6794, 0.838, 0.5863], ["Ga", 0.5018, 0.9995, 0.5876], ["Ga", 0.6651, 0.3367, 0.5899], ["Ga", 0.8369, 0.6672, 0.5881], ["Ga", 0.8329, 0.1701, 0.5891], ["N", 0.1623, 0.6705, 0.5739], ["N", 0.3386, 0.0071, 0.5749], ["N", 0.1703, 0.1663, 0.5754], ["N", 0.3264, 0.4979, 0.5732], ["N", 0.5023, 0.8301, 0.5755], ["N", 0.5013, 0.3418, 0.5761], ["N", 0.6737, 0.6707, 0.5734], ["N", 0.8397, 0.0086, 0.5742], ["N", 0.6662, 0.1705, 0.5754], ["N", 0.8325, 0.4981, 0.5753], ["N", 0.0003, 0.8365, 0.5743], ["N", 0.0001, 0.3347, 0.5746], ["Ga", 0.1653, 0.6669, 0.5334], ["Ga", 0.3341, 0.0014, 0.5339], ["Ga", 0.1674, 0.1665, 0.5342], ["Ga", 0.3317, 0.4991, 0.533], ["Ga", 0.5003, 0.8328, 0.5339], ["Ga", 0.5003, 0.334, 0.5344], ["Ga", 0.6683, 0.6673, 0.5331], ["Ga", 0.835, 0.0021, 0.5335], ["Ga", 0.6672, 0.1678, 0.5342], ["Ga", 0.8331, 0.4995, 0.5342], ["Ga", 0.9997, 0.8338, 0.5337], ["Ga", 0.0001, 0.3335, 0.534], ["N", 0.0, 0.5, 0.5203], ["N", 0.1667, 0.8333, 0.5203], ["N", 0.0, 0.0, 0.5203], ["N", 0.1667, 0.3333, 0.5203], ["N", 0.3333, 0.6667, 0.5203], ["N", 0.3333, 0.1667, 0.5203], ["N", 0.5, 0.5, 0.5203], ["N", 0.6667, 0.8333, 0.5203], ["N", 0.5, 0.0, 0.5203], ["N", 0.6667, 0.3333, 0.5203], ["N", 0.8333, 0.6667, 0.5203], ["N", 0.8333, 0.1667, 0.5203], ["Ga", 0.0, 0.5, 0.4792], ["Ga", 0.1667, 0.8333, 0.4792], ["Ga", 0.0, 0.0, 0.4792], ["Ga", 0.1667, 0.3333, 0.4792], ["Ga", 0.3333, 0.6667, 0.4792], ["Ga", 0.3333, 0.1667, 0.4792], ["Ga", 0.5, 0.5, 0.4792], ["Ga", 0.6667, 0.8333, 0.4792], ["Ga", 0.5, 0.0, 0.4792], ["Ga", 0.6667, 0.3333, 0.4792], ["Ga", 0.8333, 0.6667, 0.4792], ["Ga", 0.8333, 0.1667, 0.4792], ["N", 0.1667, 0.6667, 0.4658], ["N", 0.3333, 1.0, 0.4658], ["N", 0.1667, 0.1667, 0.4658], ["N", 0.3333, 0.5, 0.4658], ["N", 0.5, 0.8333, 0.4658], ["N", 0.5, 0.3333, 0.4658], ["N", 0.6667, 0.6667, 0.4658], ["N", 0.8333, 1.0, 0.4658], ["N", 0.6667, 0.1667, 0.4658], ["N", 0.8333, 0.5, 0.4658], ["N", 0.0, 0.8333, 0.4658], ["N", 1.0, 0.3333, 0.4658], ["Ga", 0.1667, 0.6667, 0.4248], ["Ga", 0.3333, 1.0, 0.4248], ["Ga", 0.1667, 0.1667, 0.4248], ["Ga", 0.3333, 0.5, 0.4248], ["Ga", 0.5, 0.8333, 0.4248], ["Ga", 0.5, 0.3333, 0.4248], ["Ga", 0.6667, 0.6667, 0.4248], ["Ga", 0.8333, 1.0, 0.4248], ["Ga", 0.6667, 0.1667, 0.4248], ["Ga", 0.8333, 0.5, 0.4248], ["Ga", 0.0, 0.8333, 0.4248], ["Ga", 1.0, 0.3333, 0.4248], ["N", 0.0, 0.5, 0.4114], ["N", 0.1667, 0.8333, 0.4114], ["N", 0.0, 0.0, 0.4114], ["N", 0.1667, 0.3333, 0.4114], ["N", 0.3333, 0.6667, 0.4114], ["N", 0.3333, 0.1667, 0.4114], ["N", 0.5, 0.5, 0.4114], ["N", 0.6667, 0.8333, 0.4114], ["N", 0.5, 0.0, 0.4114], ["N", 0.6667, 0.3333, 0.4114], ["N", 0.8333, 0.6667, 0.4114], ["N", 0.8333, 0.1667, 0.4114], ["Ga", 0.0, 0.5, 0.3704], ["Ga", 0.1667, 0.8333, 0.3704], ["Ga", 0.0, 0.0, 0.3704], ["Ga", 0.1667, 0.3333, 0.3704], ["Ga", 0.3333, 0.6667, 0.3704], ["Ga", 0.3333, 0.1667, 0.3704], ["Ga", 0.5, 0.5, 0.3704], ["Ga", 0.6667, 0.8333, 0.3704], ["Ga", 0.5, 0.0, 0.3704], ["Ga", 0.6667, 0.3333, 0.3704], ["Ga", 0.8333, 0.6667, 0.3704], ["Ga", 0.8333, 0.1667, 0.3704], ["N", 0.1667, 0.6667, 0.3569], ["N", 0.3333, 1.0, 0.3569], ["N", 0.1667, 0.1667, 0.3569], ["N", 0.3333, 0.5, 0.3569], ["N", 0.5, 0.8333, 0.3569], ["N", 0.5, 0.3333, 0.3569], ["N", 0.6667, 0.6667, 0.3569], ["N", 0.8333, 1.0, 0.3569], ["N", 0.6667, 0.1667, 0.3569], ["N", 0.8333, 0.5, 0.3569], ["N", 0.0, 0.8333, 0.3569], ["N", 1.0, 0.3333, 0.3569], ["H", 0.3333, 1.0, 0.3356], ["H", 0.1667, 0.1667, 0.3356], ["H", 0.3333, 0.5, 0.3356], ["H", 0.5, 0.8333, 0.3356], ["H", 0.6667, 0.6667, 0.3356], ["H", 0.6667, 0.1667, 0.3356], ["H", 0.8333, 0.5, 0.3356], ["H", 0.0, 0.8333, 0.3356], ["H", 1.0, 0.3333, 0.3356], ["Ga", 0.9957, 0.4926, 0.9983], ["Ga", 0.1635, 0.8267, 0.9992], ["Ga", 0.9982, 0.9961, 0.9994], ["Ga", 0.1693, 0.3353, 0.9989], ["Ga", 0.3293, 0.6638, 0.9999], ["Ga", 0.3297, 0.1638, 0.0], ["Ga", 0.4978, 0.4977, 0.0009], ["Ga", 0.669, 0.8313, 0.9994], ["Ga", 0.5011, 0.9994, 0.0074], ["Ga", 0.665, 0.3316, 1.0], ["Ga", 0.8305, 0.6637, 0.9993], ["Ga", 0.8378, 0.1636, 0.9997], ["N", 0.1626, 0.6618, 0.0129], ["N", 0.3306, 0.9954, 0.0133], ["N", 0.1643, 0.1636, 0.0132], ["N", 0.3338, 0.5017, 0.0139], ["N", 0.5005, 0.8311, 0.0134], ["N", 0.4972, 0.3294, 0.0136], ["N", 0.6657, 0.6643, 0.0137], ["N", 0.833, 0.9959, 0.0136], ["N", 0.6698, 0.166, 0.0136], ["N", 0.8311, 0.4976, 0.0132], ["N", 0.0003, 0.8307, 0.013], ["N", 0.0006, 0.3316, 0.0136], ["Ga", 0.1654, 0.6654, 0.0538], ["Ga", 0.3308, 0.9994, 0.055], ["Ga", 0.1657, 0.1665, 0.0539], ["Ga", 0.3329, 0.4997, 0.0543], ["Ga", 0.5004, 0.8309, 0.0549], ["Ga", 0.4998, 0.3331, 0.0543], ["Ga", 0.667, 0.6663, 0.0542], ["Ga", 0.8337, 0.9996, 0.0542], ["Ga", 0.6695, 0.1689, 0.055], ["Ga", 0.8338, 0.5005, 0.0538], ["Ga", 0.9997, 0.8331, 0.0539], ["Ga", 0.0008, 0.3339, 0.0539], ["N", 0.0, 0.5, 0.0679], ["N", 0.1667, 0.8333, 0.0679], ["N", 0.0, 0.0, 0.0679], ["N", 0.1667, 0.3333, 0.0679], ["N", 0.3333, 0.6667, 0.0679], ["N", 0.3333, 0.1667, 0.0679], ["N", 0.5, 0.5, 0.0679], ["N", 0.6667, 0.8333, 0.0679], ["N", 0.5, 0.0, 0.0679], ["N", 0.6667, 0.3333, 0.0679], ["N", 0.8333, 0.6667, 0.0679], ["N", 0.8333, 0.1667, 0.0679], ["Ga", 0.0, 0.5, 0.1089], ["Ga", 0.1667, 0.8333, 0.1089], ["Ga", 0.0, 0.0, 0.1089], ["Ga", 0.1667, 0.3333, 0.1089], ["Ga", 0.3333, 0.6667, 0.1089], ["Ga", 0.3333, 0.1667, 0.1089], ["Ga", 0.5, 0.5, 0.1089], ["Ga", 0.6667, 0.8333, 0.1089], ["Ga", 0.5, 0.0, 0.1089], ["Ga", 0.6667, 0.3333, 0.1089], ["Ga", 0.8333, 0.6667, 0.1089], ["Ga", 0.8333, 0.1667, 0.1089], ["N", 0.1667, 0.6667, 0.1223], ["N", 0.3333, 1.0, 0.1223], ["N", 0.1667, 0.1667, 0.1223], ["N", 0.3333, 0.5, 0.1223], ["N", 0.5, 0.8333, 0.1223], ["N", 0.5, 0.3333, 0.1223], ["N", 0.6667, 0.6667, 0.1223], ["N", 0.8333, 1.0, 0.1223], ["N", 0.6667, 0.1667, 0.1223], ["N", 0.8333, 0.5, 0.1223], ["N", 0.0, 0.8333, 0.1223], ["N", 1.0, 0.3333, 0.1223], ["Ga", 0.1667, 0.6667, 0.1633], ["Ga", 0.3333, 1.0, 0.1633], ["Ga", 0.1667, 0.1667, 0.1633], ["Ga", 0.3333, 0.5, 0.1633], ["Ga", 0.5, 0.8333, 0.1633], ["Ga", 0.5, 0.3333, 0.1633], ["Ga", 0.6667, 0.6667, 0.1633], ["Ga", 0.8333, 1.0, 0.1633], ["Ga", 0.6667, 0.1667, 0.1633], ["Ga", 0.8333, 0.5, 0.1633], ["Ga", 0.0, 0.8333, 0.1633], ["Ga", 1.0, 0.3333, 0.1633], ["N", 0.0, 0.5, 0.1767], ["N", 0.1667, 0.8333, 0.1767], ["N", 0.0, 0.0, 0.1767], ["N", 0.1667, 0.3333, 0.1767], ["N", 0.3333, 0.6667, 0.1767], ["N", 0.3333, 0.1667, 0.1767], ["N", 0.5, 0.5, 0.1767], ["N", 0.6667, 0.8333, 0.1767], ["N", 0.5, 0.0, 0.1767], ["N", 0.6667, 0.3333, 0.1767], ["N", 0.8333, 0.6667, 0.1767], ["N", 0.8333, 0.1667, 0.1767], ["Ga", 0.0, 0.5, 0.2178], ["Ga", 0.1667, 0.8333, 0.2178], ["Ga", 0.0, 0.0, 0.2178], ["Ga", 0.1667, 0.3333, 0.2178], ["Ga", 0.3333, 0.6667, 0.2178], ["Ga", 0.3333, 0.1667, 0.2178], ["Ga", 0.5, 0.5, 0.2178], ["Ga", 0.6667, 0.8333, 0.2178], ["Ga", 0.5, 0.0, 0.2178], ["Ga", 0.6667, 0.3333, 0.2178], ["Ga", 0.8333, 0.6667, 0.2178], ["Ga", 0.8333, 0.1667, 0.2178], ["N", 0.1667, 0.6667, 0.2312], ["N", 0.3333, 1.0, 0.2312], ["N", 0.1667, 0.1667, 0.2312], ["N", 0.3333, 0.5, 0.2312], ["N", 0.5, 0.8333, 0.2312], ["N", 0.5, 0.3333, 0.2312], ["N", 0.6667, 0.6667, 0.2312], ["N", 0.8333, 1.0, 0.2312], ["N", 0.6667, 0.1667, 0.2312], ["N", 0.8333, 0.5, 0.2312], ["N", 0.0, 0.8333, 0.2312], ["N", 1.0, 0.3333, 0.2312], ["H", 0.3333, 1.0, 0.2526], ["H", 0.1667, 0.1667, 0.2526], ["H", 0.3333, 0.5, 0.2526], ["H", 0.5, 0.8333, 0.2526], ["H", 0.6667, 0.6667, 0.2526], ["H", 0.6667, 0.1667, 0.2526], ["H", 0.8333, 0.5, 0.2526], ["H", 0.0, 0.8333, 0.2526], ["H", 1.0, 0.3333, 0.2526], ["In", 0.5437, 0.3736, 0.8161], ["O", 0.8312, 0.1785, 0.6277], ["O", 0.3801, 0.4298, 0.8043], ["O", 0.5222, 0.7834, 0.7998], ["O", 0.8838, 0.3857, 0.8009], ["Y", 0.8007, 0.2017, 0.8348], ["O", 0.4895, 0.313, 0.8997], ["Y", 0.199, 0.4066, 0.8289], ["O", 0.8636, 0.0182, 0.6893], ["O", 0.0151, 0.2023, 0.8423], ["Y", 0.5035, 0.6443, 0.7082], ["In", 0.2593, 0.0164, 0.8252], ["O", 0.3563, 0.4651, 0.6784], ["O", 0.9707, 0.2774, 0.9072], ["Y", 0.9979, 0.0542, 0.8751], ["O", 0.6653, 0.8201, 0.9611], ["In", 0.9027, 0.2668, 0.7699], ["O", 0.5057, 0.9827, 0.626], ["O", 0.7893, 0.0866, 0.7945], ["O", 0.9846, 0.3248, 0.6751], ["O", 0.9537, 0.6547, 0.8533], ["O", 0.2288, 0.6169, 0.8225], ["O", 0.8507, 0.6651, 0.6265], ["O", 0.6158, 0.6372, 0.9102], ["O", 0.2135, 0.1268, 0.735], ["O", 0.844, 0.9172, 0.8344], ["O", 0.6489, 0.334, 0.6301], ["In", 0.1815, 0.0188, 0.6514], ["In", 0.1681, 0.9988, 0.9362], ["In", 0.0287, 0.1879, 0.9402], ["Y", 0.0362, 0.6858, 0.652], ["O", 0.5968, 0.9993, 0.8518], ["O", 0.4087, 0.0001, 0.7402], ["In", 0.0256, 0.5763, 0.8189], ["Y", 0.8288, 0.724, 0.829], ["O", 0.8443, 0.1579, 0.9617], ["In", 0.0173, 0.9845, 0.7102], ["O", 0.8316, 0.6697, 0.961], ["O", 0.1549, 0.0576, 0.7931], ["Y", 0.5555, 0.2238, 0.7363], ["O", 0.1393, 0.6541, 0.9056], ["In", 0.9732, 0.0676, 0.8062], ["O", 0.9968, 0.846, 0.6764], ["In", 0.9709, 0.6346, 0.9371], ["O", 0.0916, 0.9481, 0.8536], ["In", 0.7944, 0.4635, 0.8697], ["O", 0.1355, 0.1325, 0.9106], ["O", 0.8687, 0.5172, 0.6803], ["Y", 0.5042, 0.1238, 0.6552], ["In", 0.3101, 0.8043, 0.9313], ["O", 0.8275, 0.4723, 0.9107], ["In", 0.125, 0.812, 0.8794], ["O", 0.8055, 0.4798, 0.7378], ["In", 0.4082, 0.8231, 0.8288], ["Y", 0.5422, 0.9439, 0.769], ["O", 0.6625, 0.6358, 0.7356], ["In", 0.8131, 0.8113, 0.9336], ["O", 0.4795, 0.7948, 0.6833], ["O", 0.0033, 0.4998, 0.6274], ["O", 0.9871, 0.3274, 0.7312], ["O", 0.9936, 0.99, 0.9601], ["In", 0.8355, 0.6573, 0.7614], ["Y", 0.5039, 0.4283, 0.6498], ["O", 0.1548, 0.3161, 0.6266], ["O", 0.9708, 0.8615, 0.7454], ["Y", 0.1926, 0.4876, 0.6542], ["In", 0.828, 0.3451, 0.6512], ["O", 0.9894, 0.7216, 0.7947], ["In", 0.4889, 0.4851, 0.8817], ["O", 0.7077, 0.8569, 0.6249], ["O", 0.1472, 0.1507, 0.6793], ["O", 0.6678, 0.2897, 0.846], ["O", 0.6436, 0.529, 0.8508], ["O", 0.3517, 0.9292, 0.7963], ["In", 0.2761, 0.2662, 0.7717], ["O", 0.9804, 0.4236, 0.8545], ["O", 0.9708, 0.4766, 0.9604], ["Y", 0.5053, 0.6114, 0.7748], ["O", 0.4921, 0.4913, 0.9624], ["In", 0.8216, 0.8043, 0.6509], ["O", 0.4618, 0.7849, 0.9098], ["O", 0.1716, 0.8603, 0.6254], ["O", 0.2924, 0.4642, 0.872], ["O", 0.3319, 0.1492, 0.9616], ["Y", 0.503, 0.7936, 0.6399], ["In", 0.7138, 0.5274, 0.7036], ["Y", 0.7953, 0.2844, 0.9336], ["O", 0.3605, 0.1896, 0.6302], ["O", 0.6814, 0.2, 0.6837], ["O", 0.092, 0.2705, 0.7864], ["O", 0.4949, 0.5651, 0.6226], ["In", 0.4921, 0.6577, 0.9406], ["O", 0.1474, 0.7275, 0.7361], ["In", 0.6351, 0.9505, 0.8926], ["O", 0.3001, 0.9637, 0.9085], ["Y", 0.0127, 0.526, 0.7161], ["O", 0.1647, 0.8218, 0.9598], ["O", 0.2981, 0.656, 0.6244], ["Y", 0.1862, 0.9073, 0.7621], ["Y", 0.3293, 0.8326, 0.7069], ["O", 0.3413, 0.6848, 0.9616], ["O", 0.1658, 0.6389, 0.6821], ["O", 0.9917, 0.8124, 0.9128], ["In", 0.9837, 0.1571, 0.6512], ["O", 0.5142, 0.3303, 0.6967], ["O", 0.3933, 0.211, 0.8414], ["In", 0.8256, 0.1711, 0.7063], ["O", 0.8146, 0.9511, 0.9028], ["O", 0.6552, 0.6336, 0.6746], ["In", 0.4914, 0.3265, 0.9423], ["O", 0.635, 0.1308, 0.9051], ["Y", 0.4773, 0.1257, 0.8762], ["In", 0.303, 0.2973, 0.7068], ["O", 0.3188, 0.9861, 0.6787], ["O", 0.0002, 0.9999, 0.6282], ["O", 0.1858, 0.3448, 0.9616], ["O", 0.7025, 0.144, 0.7441], ["O", 0.4773, 0.7624, 0.7423], ["O", 0.312, 0.901, 0.8547], ["O", 0.6847, 0.5946, 0.7943], ["In", 0.1101, 0.4637, 0.8899], ["O", 0.4842, 0.2757, 0.7751], ["O", 0.6454, 0.3041, 0.962], ["O", 0.3627, 0.4418, 0.7407]]}, "definitions": "The barrier for holes is the channel's valence edge less the insulator's, and that for electrons is the insulator's conduction edge less the channel's. By our own rule, the glass's valence edge passes over one filled level for every 20 anions, which in oxides usually puts it 0.2 to 0.7 eV under the highest, and with nitrogen can put it further. Its conduction edge passes over up to as many empty levels that are spread over fewer than ten atoms.", "run_times": ["r²SCAN and HSE06 on the channel's crystal (4 atoms): 11 s on 16 vCPUs (Intel Xeon).", "melt, quench and vibrations of the glass with PET-MAD, 6 runs (105 atoms): 1,404 to 2,245 s each on 4 vCPUs (AMD EPYC).", "r²SCAN relaxation of the glass in the DFT code, 6 runs (105 atoms): 129 to 662 s each on 16 vCPUs (AMD EPYC, Intel Xeon).", "levels of the glass in the DFT code, once with HSE06 and twice with dielectric-dependent PBE0, 6 runs (105 atoms): 390 to 559 s each on 16 vCPUs (Intel Xeon).", "melt and quench of the insulator on the channel with PET-MAD, 10 runs (292 atoms): 1,237 to 1,645 s each on 16 vCPUs (AMD EPYC).", "r²SCAN relaxation of the stack in the DFT code, 10 runs (382 atoms): 281 to 666 s each on 16 vCPUs (AMD EPYC, Intel Xeon)."]}